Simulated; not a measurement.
{"formula": "Sr8ZnGa2", "space_group": "C2/m", "property": "relaxed structure and formation energy", "method": {"name": "r²SCAN", "program": "dft", "known_error": "On alloys and other crystals with few anions or none in our tests, it missed measured formation enthalpies by 0.05 eV per atom and volumes by 1.5% on average. Its competing phases and elements may have used any of our builds. Put on one zero, their energies agreed within 0.13 meV per atom in nine of ten, but about one magnetic run in fifty ended in another state."}, "notes": ["A learned potential took the relaxation's first steps, and DFT finished it. No distortion of lower symmetry was looked for, except any that an order of spins or orbitals brings, so the crystal may be unstable against one.", "The hull is built from a list of measured and predicted phases of these elements, in the same method. Most of those were relaxed by a learned potential and then loosely by DFT, which in a few left the potential's cell as it was.", "The states at the Fermi level are averaged over about 0.1 eV.", "A label such as Sr1 counts that element's sites, in the structure's order.", "The formation energy is relative to fcc Sr (ferromagnetic in r²SCAN, unlike the real metal; the moments lower that metal by about 8 meV per Sr atom), hcp Zn and α-Ga.", "Our list of phases has no other structure of this formula, so none was compared."], "caution": "Some of these results are doubtful; see the notes after them.", "values": {"formation_energy_eV_per_atom": -0.196, "energy_above_hull_meV_per_atom": 28, "cohesive_energy_eV_per_atom": 2.15, "band_gap_eV": 0.0, "states_at_fermi_level_per_eV_per_atom": 0.5, "unenhanced_sommerfeld_coefficient_mJ_per_K2_per_mol_of_atoms": 1.19, "density_g_per_cm3": 3.51, "volume_Å3_per_atom": 38.94, "magnetic_order": "ferromagnetic", "kind_of_order_is_decided_in_this_method": false, "net_moment_μB_per_formula_unit": 0.38, "dimensions_of_bonding": 3, "is_polar": false, "nearest_neighbours_Å": {"Sr–Ga": 3.22, "Sr–Zn": 3.42}, "neighbours": {"Sr1": "1 Zn at 3.47 Å, 2 Ga at 3.61 Å and 10 Sr at 3.87 to 4.48 Å", "Sr2": "3 Ga (1 at 3.29 and 2 at 3.52 Å), 1 Zn at 3.56 Å and 6 Sr at 3.84 to 3.91 Å", "Sr3": "3 Ga (1 at 3.22 and 2 at 3.61 Å) and 8 Sr at 3.84 to 3.99 Å", "Sr4": "1 Ga at 3.31 Å, 2 Zn at 3.42 Å and 9 Sr at 3.85 to 4.52 Å", "Zn": "8 Sr (4 at 3.42, 2 at 3.47 and 2 at 3.56 Å) [cube]", "Ga": "9 Sr at 3.22 to 3.61 Å"}, "lowest_mixture_of_other_formulas": [{"formula": "Sr", "share_of_atoms": 0.429}, {"formula": "Sr8Ga7", "space_group": "P2_13", "share_of_atoms": 0.39, "formation_energy_eV_per_atom": -0.481, "structure_is_from": "the Materials Project"}, {"formula": "SrZn", "space_group": "Pnma", "share_of_atoms": 0.182, "formation_energy_eV_per_atom": -0.201, "structure_is_from": "the Materials Project"}], "energy_above_that_mixture_meV_per_atom": 28}, "structure": {"cell": {"a": 20.401, "b": 5.59, "c": 7.883, "beta": 107.63}, "sites": [["Sr", "4i", 0.0968, 0, 0.4454], ["Sr", "4i", 0.17, 0, 0.9643], ["Sr", "4i", 0.293, 0, 0.6804], ["Sr", "4i", 0.4638, 0, 0.2043], ["Zn", "2a", 0, 0, 0], ["Ga", "4i", 0.3151, 0, 0.2927]], "relaxed_in": "r²SCAN", "before_relaxation": {"source": "a calculated one from the Alexandria database", "space_group": "C2/m", "cell": {"a": 20.342, "b": 5.627, "c": 7.92, "beta": 107.79}, "sites": [["Sr", "4i", 0.0967, 0, 0.4499], ["Sr", "4i", 0.1699, 0, 0.9645], ["Sr", "4i", 0.2949, 0, 0.6821], ["Sr", "4i", 0.4651, 0, 0.2072], ["Zn", "2a", 0, 0, 0], ["Ga", "4i", 0.3154, 0, 0.2922]]}}, "notes_on_the_results": {"notes": ["The relaxed crystal is itself among the listed phases, one from Alexandria.", "The magnetic order is undecided, since a rougher run with opposed spins, which are slight within the atomic spheres, ended near or below parallel spins and wasn't followed up. DFT often gives a metal weak moments that the real one lacks, so this one's may not be real."]}, "run_times": {"relaxation_and_ground_state": ["The learned potential PET-MAD, first guess at the structure, which DFT may not use (11 atoms): 10 s on 4 vCPUs (Intel Xeon).", "r²SCAN single point, 2 runs (11 atoms): 13 s (80 k-points, light settings) and 34 s (24 k-points, spin-polarised) on 4 vCPUs (AMD EPYC).", "r²SCAN single point, 10 runs (spin-polarised, light settings): from 15 s (11 atoms, 80 k-points) to 60 s (22 atoms, 50 k-points) on 16 vCPUs (AMD EPYC), summing to 4.1 min.", "r²SCAN relaxation, 3 runs (11 atoms): from 21 s (200 k-points, 4 steps) to 69 s (120 k-points, spin-polarised, 6 steps) on 16 vCPUs (AMD EPYC), summing to 2.2 min.", "r²SCAN single point with band energies (11 atoms, 200 k-points, bands at 174 k-points, spin-polarised): 73 s on 16 vCPUs (AMD EPYC).", "Together these used 2.1 vCPU-hours."]}}